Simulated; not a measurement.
{"title": "A matched pair for the selective deposition of HfO₂: Hf(NMe₂)₄, with aniline as the inhibitor, on NiAl(110) and on HfO₂", "precursor": "Hf(NMe₂)₄ [tetrakis(dimethylamido)hafnium]", "inhibitor": "aniline", "co-reactant": "H₂O [water]", "series": ["Selective deposition: Hf(NMe₂)₄ [tetrakis(dimethylamido)hafnium], after aniline, on two surfaces. The first is each member in turn, and the second is amorphous HfO₂ with 6.7 OH per nm²"], "method": "Plane-wave PAW DFT, on periodic slabs. Learned potentials quenched any glass and proposed the poses and paths, and r²SCAN+rVV10 refined the lowest, so it gives the structures, bond lengths and charges. The other functionals' energies are single points on those structures, with hybrids only where the slab has a gap. A lower pose or path may exist, and only a few sorts of first reaction were searched. On a layer those were up to three sorts at what is left of the surface, and one attack on the inhibitor.", "known_errors": "Such calculations failed our test of whether they predict a measured selectivity. A kinetic rule, which we fixed beforehand, turned their energies into a call of growth on one surface, on the other, or with no selectivity. It was right for 22 of 50 published cases (44%), where always saying “no selectivity” is right for 25. Of the 25 selective cases it got 6 and had 3 backwards, and it called 9 of the other 25 selective. Where all the functionals agreed it was right for 19 of 38. On 24 further cases it got 11, as does that same guess. This tests the slabs, the energies and that rule together, and says nothing of any one energy's accuracy. The simpler comparisons of rates that are given here weren't tested themselves, and neither they nor the methods' agreement should be read as a forecast of whether or where a film grows. Each surface is one small, ideal patch, which is taken to stay as it is. A rate is that of the most reactive site that was found, however scarce, so a face with few such sites can seem as reactive as one with many. Steps, grain boundaries, dirt, later reactions, the precursor's decomposition in the gas and the growth of nuclei are left out, so a ratio of first steps' rates isn't a film's selectivity. This method's transition states missed our check against measurements: r²SCAN+rVV10 put 18 of 19, mostly of small molecules on silicon and metals, lower against the gas than experiments do, and was off by 0.38 eV on average (76% of their mean size, or 3.7 decades in a rate at 250 °C), and rev-vdW-DF2 by 0.30 eV (59%). A second check judged r²SCAN+rVV10's mean errors by pass marks that we fixed beforehand. Its measurements are mostly of small molecules, and its desorptions mostly of weakly bound ones, near 200 K. The 55 free-energy barriers to desorption from metals were 22% off, mostly too high, which passes, but is no better than guessing one value for all (rev-vdW-DF2 was 30% off, mostly too low, and misses). Without Au and Ag r²SCAN+rVV10's error is 32%, which would miss. The 31 on bare oxides and graphite were 18% off, which passes (rev-vdW-DF2 was 29% off, and misses). The 20 prefactors of desorption were 1.5 decades off, mostly too high, which only just passes, but is no better than guessing one value for all. The 16 free-energy barriers to a first reaction on metals were 26% off, mostly too low, which misses (rev-vdW-DF2 was 26% off, mostly too low, and misses). The 14 free-energy barriers to a layer's decomposition on metals were 51% off, mostly too high, which misses, and is no better than guessing one value for all (rev-vdW-DF2 was 50% off, and misses). The worst was four times too high, in a perfect layer that left its fragments no free site, and 3 more layers gave no value. The 10 chances that a precursor reacts at a collision were 4.2 decades off, too high in 8, which misses, and is no better than guessing one value for all (rev-vdW-DF2 was 4.0 decades off, too high in 8, and misses). About half of those references are our estimates from the dose that saturates a face, whereas the calculation is for its best site. The 12 chances that H₂ or CH₄ reacts at a collision with a metal were 1.6 decades off, too high in 12, which passes (rev-vdW-DF2 was 1.0 decades off, too high in 10, and passes). The 43 full layers' densities were 27% off, which misses. On metals the outcome was right for 42 of 43 molecules that react on heating, and 18 of 27 that leave whole, which misses. Another 5 of its slowest cases hadn't ended. No rate was checked for a precursor of Mo, Ru or Hf, on a native oxide, or for any precursor on a layer.", "definitions": "Energies are electronic ones, in eV, with no zero-point term. A binding energy, a top and a reaction energy count from the surface and the molecule apart, and are negative where they lie lower. A reaction's top is its highest saddle, or what stands in for one, and its products may lie higher still. Its barrier is that top above the whole molecule's bound state, as it's given. No barrier was searched between that state and the gas or a path's start, so the desorption barrier is taken as the binding's size. A reaction's values are those of the site where its path was followed, and its product may lie lower at another. A table of the fastest reaction's rates takes each method's own fastest at each temperature. But on a layer each reaction's way in from the gas was followed too, and gives the top where it's the harder step. A layer's loss counts from the intact layer, with any co-reactant apart. It's that of one of the better-held molecules, so a weaker one may go sooner, and the last ones later. A method that has no value for it is given r²SCAN+rVV10's in the fates. Those and the uptakes are a freshly dosed layer's, before any co-reactant. A star marks what is bound to the surface, and ·H a molecule or ligand that has taken up a hydrogen.", "rates": {"about": "Rates are by transition-state theory, from each named method's energies on r²SCAN+rVV10's structures, with a value for each temperature. The spread is the range of the methods' logarithms. rev-vdW-DF2 and optB88-vdW are close kin, so their agreement shows little. Gases are ideal, with their translation, rigid rotation, symmetry number and spin. Calculated vibrations are r²SCAN+rVV10's harmonic ones, of the whole molecule and of the surface's light atoms that it engages. A small imaginary one counts as real, and any under 50 cm⁻¹ is raised to that. Estimated vibrations come from a rule of ours, which turns a gas's rigid motions into soft vibrations and is fitted to calculated ones, so their prefactors are only typical ones. On 919 calculated states, most of them outside that fit, it misses the free energy's thermal part by 12% on average (about 13-fold in a rate at 280 °C), and by far more with bulky ligands, so it's shifted to match a like calculated state where there is one. For a bulky precursor that is bonded or reacting on an insulator's layer, that shift instead comes from fits of ours to how tightly its structure is held, made on about 4,000 calculated states. With each face left out in turn, they miss those states' thermal part by 5% on average (about threefold in a rate at 250 °C). They're less sure in the most crowded states, and at a top that is no saddle. On a conductor's layer the same fits are used, and are less sure, since they were made on insulators. They're corrected there by half of their mean miss on the clean face, for that precursor or else for others. Every site is taken to cover 0.2 nm², to match the calculated one, to ignore its neighbours and to trap each molecule that strikes it while it's empty. Desorption follows from that by detailed balance. “At once” marks a constant over kT/h, about 10¹³ s⁻¹, where this theory fails and no spread is given. A reaction's rate is how fast an unreacted site is converted for good, if that were its only reaction. A product can fall back until its by-product leaves, or until a further step uses it up, which is assumed to take a second. Only the time that a site spends unreacted is counted, so a rate can exceed that step's. A layer's group that leaves as a molecule counts as lost only once it's in the gas. An H atom that splits off an arriving molecule on a metal is assumed not to return. The rate includes the wait for a molecule, so it can't exceed the collisions, and methods that all reach that limit may still differ on the barrier. Tunnelling, other conformers and a weakly bound molecule's free gliding are left out, so the spread isn't the whole error. These are single steps on an ideal face, and not rates of growth.", "celsius": [150, 250, 350], "pressures_Pa": {"precursor": 10, "inhibitor": 100, "co-reactant": 100}}, "surfaces": {"NiAl(110)": {"is": "bare NiAl(110)", "work_function_eV": {"r²SCAN+rVV10": 4.87}}, "HfO₂": {"is": "amorphous HfO₂ with 6.7 OH per nm²", "note": "This is one patch of 1.2 nm² of one glass, whose sites differ from each other and from other patches'.", "slab's_band_edges_from_the_vacuum_eV": {"r²SCAN+rVV10": {"highest_filled": -5.69, "lowest_empty": -1.4}, "HSE06-D3(BJ)": {"highest_filled": -6.39, "lowest_empty": -1.07}}}}, "precursor_on_the_clean_surfaces": {"NiAl(110)": {"cell": "0.92 nm², 64 atoms before the gas, 3×3 k-points and 510 eV", "doubts": ["Some of these results are doubtful; see the notes after them."], "whole_molecule": {"held_by": "2 bonds between its N and the face's Al, 1 bond between its Hf and the face's Ni and 2 bonds between its Hf and the face's Al", "shortest_distances_Å": {"its N to the face's Al": 1.99, "its Hf to the face's Ni": 2.67, "its Hf to the face's Al": 3.29}, "its_most_stretched_bond": "Hf–N, by 15%", "bader_charge_of_the_bound_molecule_e": -0.48, "binding_energy_eV": {"r²SCAN+rVV10": -2.44, "rev-vdW-DF2": -2.14, "optB88-vdW": -2.37, "spread": "0.30 eV (12%)"}, "vibrations": "calculated", "desorption": {"log10_rate_constant_per_second": {"r²SCAN+rVV10": [-3.9, 4.9], "rev-vdW-DF2": [-0.3, 7.3], "optB88-vdW": [-3.1, 2.0, 5.4]}}}, "fastest_reaction_by_r²SCAN+rVV10_at_250_C": {"equation": "Hf(NMe₂)₄ → C₈H₂₃HfN₄* + H*, by C–H scission", "doubts": ["Some of these results are doubtful; see the notes after them."], "sort": "scission of one of its C–H bonds", "lengths_at_its_top_Å": {"C–H, parting": 1.59}, "bader_charge_of_the_gas's_atoms_at_its_end_e": -1.56, "reaction_energy_eV": {"r²SCAN+rVV10": -2.28, "rev-vdW-DF2": -1.78, "optB88-vdW": -1.87, "spread": "0.50 eV (22%)"}, "vibrations": "calculated and estimated", "notes_on_the_results": {"doubts": ["By r²SCAN+rVV10 at 250 °C its H could return within a second, so its rate holds only if that H is carried off.", "On its path the molecule comes near its periodic image, so the values include that contact.", "Its reaction energy is that of a lower form of the product, to which no way was calculated."]}}, "other_reactions": [{"equation": "Hf(NMe₂)₄ → Hf(NMe₂)₃* + NMe₂*", "doubts": ["Some of these results are doubtful; see the notes after them."], "r²SCAN+rVV10": {"reaction_energy_eV": -1.85}, "notes_on_the_results": {"doubts": ["At 250 °C its product mostly falls back.", "Its saddle is very loose, or another motion's.", "On its path the molecule comes near its periodic image, so the values include that contact."]}}], "notes_on_the_results": {"doubts": ["The bound molecule comes within 2.1 Å of its periodic image, so its energy includes that contact."]}}, "HfO₂": {"cell": "1.19 nm², 105 atoms before the gas, 1×1 k-points and 540 eV", "doubts": ["Some of these results are doubtful; see the notes after them."], "whole_molecule": {"held_by": "1 bond between its Hf and the face's O, 1 bond between its N and the face's Hf and 1 hydrogen bond between its N and the face's H", "shortest_distances_Å": {"its Hf to the face's O": 2.13, "its N to the face's Hf": 2.33, "its N to the face's H": 1.88}, "its_most_stretched_bond": "Hf–N, by 11%", "bader_charge_of_the_bound_molecule_e": 0.07, "binding_energy_eV": {"r²SCAN+rVV10": -2.19, "rev-vdW-DF2": -1.83, "optB88-vdW": -2.14, "HSE06-D3(BJ)": -2.18, "ωB97M-V": -2.24, "spread": "0.41 eV (19%)"}, "vibrations": "calculated", "desorption": {"log10_rate_constant_per_second": {"r²SCAN+rVV10": [-2.5, 2.2, 5.5], "rev-vdW-DF2": [5.7, 8.3], "optB88-vdW": [-1.9, 2.7, 5.9], "HSE06-D3(BJ)": [-2.4, 2.3, 5.5], "ωB97M-V": [-3.2, 5.0]}}}, "fastest_reaction_by_r²SCAN+rVV10_at_250_C": {"equation": "O–H* + Hf(NMe₂)₄ → O–Hf(NMe₂)₃* + HNMe₂", "doubts": ["Some of these results are doubtful; see the notes after them."], "sort": "exchange of its NMe₂ with the face's O–H", "lengths_at_its_top_Å": {"O–H, parting": 1.1, "Hf–O, forming": 2.56}, "desorption_barrier_of_the_by_product_eV": {"r²SCAN+rVV10": 1.08, "rev-vdW-DF2": 0.94, "optB88-vdW": 1.08, "HSE06-D3(BJ)": 0.92, "ωB97M-V": 1.17, "spread": "0.25 eV (23%)"}, "vibrations": "calculated and estimated", "notes_on_the_results": {"doubts": ["Another proposed path, which might be lower, came to nothing in DFT."]}}, "other_reactions": [{"equation": "Hf(NMe₂)₄ → HfC₈H₂₄N₄(H)*, with what it took from the face in brackets", "no_result": "DFT followed it, but its top, its product or its rate was unsound, so its values are left out. As calculated it wasn't clearly faster than those that are given, though it might be."}, {"equation": "Hf(NMe₂)₄ → Hf(NMe₂)₃* + NMe₂*", "no_result": "DFT followed it, but its top, its product or its rate was unsound, so its values are left out. As calculated it wasn't clearly faster than those that are given, though it might be."}], "notes_on_the_results": {"doubts": ["The face has rearranged under the bound molecule, in that 1 of its Hf–O bonds parted. The binding includes that, and no barrier to it was searched for."]}}}, "inhibitor_on_the_clean_surfaces": {"NiAl(110)": {"cell": "0.92 nm², 64 atoms before the gas, 3×3 k-points and 510 eV", "whole_molecule": {"held_by": "1 bond between its N and the face's Al", "shortest_distances_Å": {"its N to the face's Al": 2.16}, "its_most_stretched_bond": "N–C, by 3%", "bader_charge_of_the_bound_molecule_e": -0.07, "binding_energy_eV": {"r²SCAN+rVV10": -1.1, "rev-vdW-DF2": -0.98, "optB88-vdW": -1.07, "spread": "0.12 eV (11%)"}, "vibrations": "calculated", "desorption": {"log10_prefactor_per_second_at_250_C": 17.5, "log10_rate_constant_per_second": {"r²SCAN+rVV10": [5.8, 8.1, 9.6], "rev-vdW-DF2": [7.2, 9.2, 10.5], "optB88-vdW": [6.1, 8.3, 9.8], "spread": [1.4, 1.1, 0.9]}}}, "fastest_reaction_by_r²SCAN+rVV10_at_250_C": {"equation": "aniline → NHPh* + H*, by N–H scission", "doubts": ["Some of these results are doubtful; see the notes after them."], "sort": "scission of its N–H bond", "lengths_at_its_top_Å": {"N–H, parting": 1.52}, "bader_charge_of_the_gas's_atoms_at_its_end_e": -1.18, "reaction_energy_eV": {"r²SCAN+rVV10": -0.97, "rev-vdW-DF2": -0.75, "optB88-vdW": -0.8, "spread": "0.22 eV (23%)"}, "vibrations": "calculated", "log10_prefactor_per_second_at_250_C": 13.1, "notes_on_the_results": {"doubts": ["By r²SCAN+rVV10 at 250 °C its H could return within a second, so its rate holds only if that H is carried off."]}}, "other_reactions": [{"equation": "aniline → C₆H₆N* + H*, by C–H scission", "r²SCAN+rVV10": {"reaction_energy_eV": -0.73}}]}, "HfO₂": {"cell": "1.19 nm², 105 atoms before the gas, 1×1 k-points and 540 eV", "whole_molecule": {"held_by": "1 bond between its N and the face's Hf and 1 hydrogen bond between its H and the face's O", "shortest_distances_Å": {"its N to the face's Hf": 2.45, "its H to the face's O": 1.93}, "bader_charge_of_the_bound_molecule_e": 0.05, "binding_energy_eV": {"r²SCAN+rVV10": -1.4, "rev-vdW-DF2": -1.18, "optB88-vdW": -1.42, "HSE06-D3(BJ)": -1.54}, "vibrations": "calculated", "desorption": {"log10_prefactor_per_second_at_250_C": 18.3, "log10_rate_constant_per_second": {"r²SCAN+rVV10": [3.1, 6.0, 8.0], "rev-vdW-DF2": [5.7, 8.1, 9.7], "optB88-vdW": [2.8, 5.8, 7.8], "HSE06-D3(BJ)": [1.4, 4.7, 6.9], "ωB97M-V": [1.9, 5.1, 7.2], "spread": [3.4, 2.8]}}}, "fastest_reaction_by_r²SCAN+rVV10_at_250_C": {"equation": "OH* + aniline → NHPh* + H₂O", "sort": "condensation of its N–H with the face's O–H group", "lengths_at_its_top_Å": {"N–H, parting": 1.44, "H–O, forming": 1.11, "Hf–N, forming": 2.28}, "reaction_energy_with_the_by_product_in_the_gas_eV": {"r²SCAN+rVV10": 0.28, "rev-vdW-DF2": 0.39, "optB88-vdW": 0.29, "HSE06-D3(BJ)": 0.1, "ωB97M-V": 0.25, "spread": "0.29 eV (104%)"}, "desorption_barrier_of_the_by_product_eV": {"r²SCAN+rVV10": 0.63, "rev-vdW-DF2": 0.58, "optB88-vdW": 0.65, "HSE06-D3(BJ)": 0.58, "ωB97M-V": 0.6, "spread": "0.07 eV (11%)"}, "vibrations": "calculated", "log10_prefactor_per_second_at_250_C": 13.2}, "other_reactions": [{"equation": "aniline → aniline*, which only swaps a proton with the face", "doubts": ["Some of these results are doubtful; see the notes after them."], "r²SCAN+rVV10": {"reaction_energy_eV": -1.37}, "notes_on_the_results": {"doubts": ["At 250 °C its product mostly falls back.", "Its saddle is very loose, or another motion's.", "Bonds other than its own changed too, and the energies include that.", "Its product is the whole molecule again, so its energy is no scission's, and its rate is only that of the swap."]}}]}}, "inhibitor_layers": {"NiAl(110)": {"form": "a layer of C₆H₆N from aniline, held by N–Al bonds (aniline → C₆H₆N* + ½ H₂)", "molecules_in_the_cell": 4, "height_Å": 6.2, "bonds_to_the_face": {"N–Ni": {"for_each_molecule": 0.8, "mean_Å": 2.08}, "N–Al": {"for_each_molecule": 1.0, "mean_Å": 1.93}}, "share_of_the_face_hidden_from_above": 0.98, "widest_opening_from_above_Å": 0.6, "widest_opening_with_one_missing_Å": 2.7, "energy_of_adding_the_first_eV": {"r²SCAN+rVV10": -0.54, "rev-vdW-DF2": -0.46, "optB88-vdW": -0.57, "spread": "0.11 eV (20%)"}}, "HfO₂": {"form": "a layer of C₆H₆N from aniline, held by N–Hf bonds, in place of some of the face's OH (aniline + OH* → C₆H₆N* + H₂O)", "molecules_in_the_cell": 5, "molecules_per_nm2": 4.2, "height_Å": 4.2, "bonds_to_the_face": {"N–Hf": {"for_each_molecule": 1.6, "mean_Å": 2.26}}, "share_of_the_face_hidden_from_above": 0.95, "widest_opening_from_above_Å": 1.2, "widest_opening_with_one_missing_Å": 2.3, "face's_protons_left_in_the_cell": {"O–H": 3}, "energy_of_adding_the_first_eV": {"r²SCAN+rVV10": 0.23, "rev-vdW-DF2": 0.34, "optB88-vdW": 0.24, "HSE06-D3(BJ)": 0.04, "ωB97M-V": 0.19, "spread": "0.30 eV (130%)"}, "loss_by_heat": {"equation": "C₆H₆N* + H* → aniline", "doubts": ["Some of these results are doubtful; see the notes after them."], "reaction_energy_with_the_by_product_in_the_gas_eV": {"r²SCAN+rVV10": 1.11, "rev-vdW-DF2": 0.84, "optB88-vdW": 1.06, "HSE06-D3(BJ)": 1.26, "ωB97M-V": 1.13, "spread": "0.42 eV (38%)"}, "vibrations": "calculated and estimated", "log10_rate_per_molecule_per_second": {"r²SCAN+rVV10": [4.8, 6.9], "rev-vdW-DF2": [6.7, 8.0], "optB88-vdW": [0.9, 4.2, 6.4], "HSE06-D3(BJ)": [0.2, 3.6, 5.9], "ωB97M-V": [0.3, 3.7, 6.0]}, "notes_on_the_results": {"doubts": ["A stretch of its way has no located saddle, and a higher one may lie there.", "Its top has no imaginary vibration among the atoms that were moved, so it's very flat, or needs more of the face to move.", "The layer is crowded, in that its weakest molecule gains 0.5 eV less than a lone one in r²SCAN+rVV10. Any one molecule's loss can relieve that, so a fast loss may only thin the layer."]}}, "loss_by_H₂O": {"equation": "C₆H₆N* + H₂O → aniline + OH*", "doubts": ["Some of these results are doubtful; see the notes after them."], "reaction_energy_with_the_by_product_in_the_gas_eV": {"r²SCAN+rVV10": -0.2, "rev-vdW-DF2": -0.23, "optB88-vdW": -0.03, "HSE06-D3(BJ)": 0.04, "ωB97M-V": -0.04, "spread": "0.27 eV (135%)"}, "vibrations": "calculated", "log10_rate_per_molecule_per_second": {"r²SCAN+rVV10": [4.2, 4.4, 4.0], "rev-vdW-DF2": [3.8, 3.4, 3.1], "optB88-vdW": [4.4, 4.0, 3.7], "HSE06-D3(BJ)": [3.1, 2.9, 2.7], "ωB97M-V": [3.3, 3.4, 3.1]}, "notes_on_the_results": {"doubts": ["A stretch of its way has no located saddle, and a higher one may lie there.", "One of its bonds parts where no saddle was located, so its saddle is that of another stage.", "The layer is crowded, in that its weakest molecule gains 0.5 eV less than a lone one in r²SCAN+rVV10. Any one molecule's loss can relieve that, so a fast loss may only thin the layer."]}}, "notes_on_the_results": {"doubts": ["At 200 °C, with the inhibitor at 100 Pa and what it gives off at 0.1 Pa, this layer's free energy is about 1.2 eV a cell above that of the clean face, by r²SCAN+rVV10 and a lone molecule's thermal terms. So it would fill only with more of the inhibitor, or less of that gas."]}}}, "precursor_on_a_full_layer": {"NiAl(110)": {"cell": "0.92 nm², with 116 atoms in the slab and its layer, 2×2 k-points and a cutoff of 510 eV", "whole_molecule": {"held_by": "no bond or hydrogen bond, going by distances", "shortest_distances_Å": {"its Hf to an inhibitor's H": 3.4}, "height_of_its_Hf_above_the_undisturbed_layer's_highest_heavy_atom_Å": 3.4, "bader_charge_of_the_bound_molecule_e": 0.01, "binding_energy_eV": {"r²SCAN+rVV10": -0.77, "rev-vdW-DF2": -0.68, "optB88-vdW": -1.01, "spread": "0.33 eV (43%)"}, "vibrations": "estimated", "desorption": {"log10_prefactor_per_second_at_250_C": 19.1, "log10_rate_constant_per_second": {"r²SCAN+rVV10": [11.2, 12.8, "at once"], "rev-vdW-DF2": [12.4, "at once", "at once"], "optB88-vdW": [8.4, 10.4, 11.8], "spread": [4.0, null, null]}}}, "fastest_reaction_by_r²SCAN+rVV10_at_250_C": {"equation": "Hf(NMe₂)₄ → C₈H₂₃HfN₄* + H*, by C–H scission", "doubts": ["Its way in between the inhibitors wasn't followed all the way from the gas, and may have a higher point.", "Some of these results are doubtful; see the notes after them."], "sort": "scission of one of its C–H bonds", "lengths_at_its_top_Å": {"C–H, parting": 1.56}, "reaction_energy_eV": {"r²SCAN+rVV10": 0.4, "rev-vdW-DF2": 0.49, "optB88-vdW": 0.02, "spread": "0.47 eV (118%)"}, "vibrations": "estimated", "log10_prefactor_per_second_at_250_C": 8.1, "notes_on_the_results": {"doubts": ["Its saddle wasn't followed down to the reactants and the products.", "The search moved inhibitors by up to 1.6 Å across the face, and the energies include that. No barrier to those moves was calculated, so the layer may block more than this shows."]}}}}, "precursor_on_a_layer_with_one_molecule_missing": {"NiAl(110)": {"cell": "0.92 nm², with 103 atoms in the slab and its layer, 2×2 k-points and a cutoff of 510 eV", "doubts": ["Some of these results are doubtful; see the notes after them."], "whole_molecule": {"held_by": "no bond or hydrogen bond, going by distances", "shortest_distances_Å": {"its Hf to an inhibitor's H": 3.15}, "height_of_its_Hf_above_the_undisturbed_layer's_highest_heavy_atom_Å": 2.4, "bader_charge_of_the_bound_molecule_e": 0.01, "binding_energy_eV": {"r²SCAN+rVV10": -0.83, "rev-vdW-DF2": -0.72, "optB88-vdW": -1.09, "spread": "0.37 eV (45%)"}, "vibrations": "estimated", "desorption": {"log10_prefactor_per_second_at_250_C": 19.1, "log10_rate_constant_per_second": {"r²SCAN+rVV10": [10.5, 12.2, "at once"], "rev-vdW-DF2": [11.8, "at once", "at once"], "optB88-vdW": [7.5, 9.7, 11.2], "spread": [null, null]}}}, "fastest_reaction_by_r²SCAN+rVV10_at_250_C": {"equation": "Hf(NMe₂)₄ → C₈H₂₃HfN₄* + H*, by C–H scission", "doubts": ["Some of these results are doubtful; see the notes after them."], "sort": "scission of one of its C–H bonds", "lengths_at_its_top_Å": {"C–H, parting": 1.89}, "reaction_energy_eV": {"r²SCAN+rVV10": 0.0, "rev-vdW-DF2": 0.08, "optB88-vdW": -0.37, "spread": "0.45 eV"}, "vibrations": "estimated", "log10_prefactor_per_second_at_250_C": 9.9, "notes_on_the_results": {"doubts": ["By r²SCAN+rVV10 at 250 °C its H could return within a second, so its rate holds only if that H is carried off.", "Its product has a HfC₈H₂₃N₄ with no bond to the face or the layer. Whether that would stay wasn't calculated."]}}, "notes_on_the_results": {"doubts": ["The bound precursor comes within 2.7 Å of its periodic image, so its energy includes that contact."]}}}, "comparison": {"about": "These are calculated steps on ideal slabs, and no forecast of whether or where a film grows, even where the methods agree. A rule that we built on such steps called 22 of 50 published cases of selective deposition rightly (44%), where always saying “no selectivity” gets 25. What follows comes from the same states as the rates above. The precursor's uptake is how often an empty site gains it for at least a second. Where the bound molecule stays that long, every collision is assumed to count, less any that a calculated saddle before that state turns back. Otherwise it's the collisions times the chance of its likeliest reaction that leaves its central atom there. It has a range where a product can fall back or carry that atom off, or where the whole molecule, if it ignored its neighbours, would fill most sites but leaves within a second, as the further step that uses that state up takes a second or no time. Where r²SCAN+rVV10 has a by-product leave within that second, its calculated exit is the further step, and gives no range. By our own criterion the inhibitor stays where a lone molecule takes the layer's form within 100 s at 100 Pa, and then can't return to the gas within a second. A form that loses an H to a metal, or an acidic one to a bare metallic nitride's N or a metal's adsorbed O (whose hop to the metal is assumed), stays instead unless it's over 0.2 eV uphill in free energy, with that H adsorbed or gone as H₂ at 0.1 Pa, and always where we lack the H's energy. The layer is then taken to be complete, unless heat removes one of its molecules, or takes one over the top of a scission on a metal (other than a β hydrogen's), within a second, which may only thin it, and the precursor then has no rate. Nor has it where a form that wouldn't last crosses such a top, or loses one of two fragments other than H, sooner than it returns to the gas. Otherwise, where no form stays the surface is taken to be clean, though a few molecules may still break there, and where only another form does, whose layer wasn't calculated, the precursor has no rate. A layer is full by our own cut-off on what a further molecule gains, and a missing molecule's site is as it was before the inhibitor came. Further bonds, cross-links and reactions of a molecule's leftover ligands are left out, and only a few sorts of loss were searched. A form that has given off a by-product is assumed not to return, though on a hydroxylated oxide it might, by taking a neighbouring OH's proton.", "the_inhibitor's_fate": {"NiAl(110)": {"note": "These leave out its decomposition, which has no calculated rate.", "r²SCAN+rVV10": ["stays unless it decomposes", "stays unless it decomposes", "stays only if its by-product can't return"], "rev-vdW-DF2": ["stays unless it decomposes", "stays unless it decomposes", "doesn't stay"], "optB88-vdW": ["stays unless it decomposes", "stays unless it decomposes", "stays unless it decomposes"]}, "HfO₂": {"r²SCAN+rVV10": ["thins or decomposes", "thins or decomposes", "thins or decomposes"], "rev-vdW-DF2": ["thins or decomposes", "thins or decomposes", "thins or decomposes"], "optB88-vdW": ["thins or decomposes", "thins or decomposes", "thins or decomposes"], "HSE06-D3(BJ)": ["thins or decomposes", "thins or decomposes", "thins or decomposes"], "ωB97M-V": ["reacts too slowly to stay", "thins or decomposes", "thins or decomposes"]}}, "log10_of_the_precursor's_uptake_on_NiAl(110)_over_that_on_HfO₂": {"without the inhibitor": {"r²SCAN+rVV10": [0.0, 0.0, 0.0], "rev-vdW-DF2": [0.0, -0.1, -1.1], "optB88-vdW": [0.0, 0.0, -0.5], "spread": [0.0, 0.1, 1.1]}}, "at_250_C": {"the inhibitor": "By r²SCAN+rVV10, on NiAl(110) the inhibitor stays unless it decomposes, and on HfO₂ it thins or decomposes. On NiAl(110) the layer's form lasts only if the H that it loses is carried off. On NiAl(110) no rate is given for the layer's loss by heat or H₂O. On HfO₂ heat removes a better-held molecule of the layer in very roughly 10^-5 s (C₆H₆N* + H* → aniline, +1.1 eV). What that leaves can differ from the calculated gap. On HfO₂ H₂O removes a better-held molecule of the layer in very roughly 10^-4 s (C₆H₆N* + H₂O → aniline + OH*, -0.2 eV). What that leaves can differ from the calculated gap.", "without the inhibitor": "By r²SCAN+rVV10, on NiAl(110) the precursor is taken up by reacting (Hf(NMe₂)₄ → C₈H₂₃HfN₄* + H*, by C–H scission), at about 10^4 s⁻¹. On NiAl(110) that holds only if the H that it loses doesn't return. On HfO₂ the precursor is taken up by reacting (O–H* + Hf(NMe₂)₄ → O–Hf(NMe₂)₃* + HNMe₂), at about 10^4 s⁻¹. Its calculated uptake is within tenfold on the two by all 3 methods. It's over 1 s⁻¹ on both by all 3 methods."}}, "run_times": {"about": "Measured hours of all the calculations that this pair draws on, most of which other records share. A card is a GPU.", "programs": ["dft", "dft", "PET-MAD-S 1.6.0", "simple-dftd3 1.7"], "r²SCAN+rVV10": {"core_hours": 1199.91}, "rev-vdW-DF2": {"core_hours": 87.39}, "optB88-vdW": {"core_hours": 82.56}, "HSE06-D3(BJ)": {"core_hours": 34.07, "card_hours": 0.3}, "ωB97M-V": {"core_hours": 98.83, "card_hours": 0.68}, "searches, and other runs": {"core_hours": 577.06, "card_hours": 0.36}}}